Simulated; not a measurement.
{"formula": "Cs2Sc2TiS6", "space_group": "C2/m", "property": "relaxed structure and formation energy", "method": {"name": "r²SCAN+rVV10", "program": "dft"}, "notes": ["A learned potential took the relaxation's first steps, and DFT finished it. No distortion of lower symmetry was looked for, except any that an order of spins or orbitals brings, so the crystal may be unstable against one.", "The hull is built from a list of measured and predicted phases of these elements, in the same method. Most of those were relaxed by a learned potential and then loosely by DFT, which in a few left the potential's cell as it was.", "In our tests the cohesive energies of 22 transition metals missed by 0.4 eV per atom on average, and a compound carries its elements' errors in proportion.", "A label such as S1 counts that element's sites, in the structure's order.", "The formation energy is relative to bcc Cs, hcp Sc (ferromagnetic in r²SCAN+rVV10, unlike the real metal; the moments lower that metal by about 40 meV per Sc atom), ω-Ti (lower in r²SCAN+rVV10 than its usual form) and orthorhombic S₈.", "Our list of phases has no other structure of this formula, so none was compared.", "The gap in r²SCAN+rVV10 is typically 20 to 30% too narrow, by our tests."], "values": {"formation_energy_eV_per_atom": -1.901, "energy_above_hull_meV_per_atom": 29, "cohesive_energy_eV_per_atom": 4.93, "band_gap_eV": 1.28, "gap_is_direct": false, "least_direct_gap_eV": 1.5, "density_g_per_cm3": 3.45, "volume_Å3_per_atom": 26.08, "magnetic_order": "none", "dimensions_of_bonding": 3, "is_polar": false, "nearest_neighbours_Å": {"Ti–S": 2.46, "Sc–S": 2.58, "Cs–S": 3.39}, "neighbours": {"Cs": "6 S (2 at 3.39, 2 at 3.42 and 2 at 3.45 Å)", "Sc": "6 S (4 at 2.58 and 2 at 2.59 Å) [ScS₆ octahedron, angles 83 to 94°]", "Ti": "6 S (4 at 2.46 and 2 at 2.47 Å) [TiS₆ octahedron]", "S1": "1 Ti at 2.47 Å, 2 Sc at 2.58 Å and 2 Cs at 3.39 Å", "S2": "1 Ti at 2.46 Å, 2 Sc at 2.58 and 2.59 Å and 2 Cs at 3.42 and 3.45 Å"}, "shortest_distances_of_other_pairs_Å": {"Cs–Cs": 3.68, "Sc–Ti": 3.68, "Sc–Sc": 3.69}, "lowest_mixture_of_other_formulas": [{"formula": "CsSc3S5", "space_group": "Pnma", "share_of_atoms": 0.545, "formation_energy_eV_per_atom": -2.177, "structure_is_from": "OQMD"}, {"formula": "Cs2TiS3", "space_group": "Cmcm", "share_of_atoms": 0.317, "formation_energy_eV_per_atom": -1.66, "structure_is_from": "the Materials Project"}, {"formula": "CsTi3S6", "space_group": "P-31m", "share_of_atoms": 0.117, "formation_energy_eV_per_atom": -1.639, "structure_is_from": "our own calculations"}, {"formula": "Cs4Ti3S14", "space_group": "C2/c", "share_of_atoms": 0.021, "formation_energy_eV_per_atom": -1.217, "structure_is_from": "the Materials Project"}], "energy_above_that_mixture_meV_per_atom": 29}, "structure": {"cell": {"a": 6.401, "b": 11.062, "c": 8.405, "beta": 105.38}, "sites": [["Cs", "4g", 0, 0.1683, 0], ["Sc", "4h", 0, 0.3328, 0.5], ["Ti", "2c", 0, 0, 0.5], ["S", "4i", 0.261, 0, 0.3301], ["S", "8j", 0.2201, 0.1584, 0.6715]], "relaxed_in": "r²SCAN+rVV10", "before_relaxation": {"source": "a calculated one from the Alexandria database", "space_group": "C2/m", "cell": {"a": 6.458, "b": 11.152, "c": 8.478, "beta": 105.35}, "sites": [["Cs", "4g", 0, 0.1684, 0], ["Sc", "4h", 0, 0.3327, 0.5], ["Ti", "2c", 0, 0, 0.5], ["S", "4i", 0.2608, 0, 0.3312], ["S", "8j", 0.2193, 0.1586, 0.6702]]}}, "notes_on_the_results": {"notes": ["Through its 6 S, Sc shares edges with 3 Sc and 3 Ti. Through its 6 S, Ti shares edges with 6 Sc. That count leaves out Cs.", "No moments survive from a start with parallel spins.", "The band gap is indirect, from Γ to the zone-boundary point k = (0, 1, 0). The least direct gap lies at Γ. Here k is in the reciprocal axes of the conventional cell."], "on_the_method": {"known_error": "On compounds with a large volume per atom in our tests, it missed measured formation enthalpies by 0.06 eV per atom and volumes by 1.7% on average. Its competing phases and elements may have used any of our builds. Put on one zero, their energies agreed within 0.13 meV per atom in nine of ten, but about one magnetic run in fifty ended in another state."}}, "run_times": {"relaxation_and_ground_state": ["The learned potential PET-MAD, first guess at the structure, which DFT may not use (11 atoms): 15 s on 4 vCPUs (Intel Xeon).", "r²SCAN+rVV10 single point (11 atoms, 30 k-points, spin-polarised): 18 s on 4 vCPUs (Intel Xeon).", "r²SCAN+rVV10 single point (11 atoms, 144 k-points): 12 s on 16 vCPUs (Intel Xeon).", "r²SCAN+rVV10 relaxation (11 atoms, 30 k-points, 5 steps): 16 s on 16 vCPUs (Intel Xeon).", "r²SCAN+rVV10 single point with band energies (11 atoms, 36 k-points, bands at 83 k-points): 9 s on 16 vCPUs (Intel Xeon).", "r²SCAN+rVV10 single point with band energies (11 atoms, 36 k-points, bands at 22 k-points): 16 s on 4 vCPUs (Intel Xeon).", "Together these used 13 vCPU-minutes."]}}